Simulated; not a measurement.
{"formula": "LaBiS3", "space_group": "P2_1/m", "property": "Seebeck coefficient against doping and temperature", "of": {"carriers": "electrons"}, "method": {"name": "Boltzmann equation at a constant relaxation time, on r²SCAN's bands with spin–orbit coupling and without rVV10", "program": "The DFT code and BoltzTraP2 26.3.1", "known_error": "In our only tests with gaps over 1 eV in r²SCAN, on three oxides and TiCoSb, whose gaps reach 2.2 eV, it fell short of all 14 measured coefficients, typically by a third. Our checks add no k-points between the lines that a note describes, so a value can occasionally be off by several times what they show, above all where many bands cross near an edge, as in a supercell."}, "notes": ["Each mass is that of one parabolic band with as many electrons and the same conductivity or Seebeck coefficient. Those are of the electrons alone, and count the undoped crystal's own among them.", "While one sign of carrier conducts, the coefficient depends on how the relaxation time changes with energy, and not on its length. The second set of values has scattering in proportion to the density of states, which in doped crystals missed measurements by more, nearly always falling short, and sometimes had the wrong sign.", "The highest power factor is sought among the dopings of 10¹⁷ to 10²¹ per cm³ that give the coefficient the carriers' own sign, and leave the Fermi level within 0.5 eV of the gap.", "Doping only moves the Fermi level in the static crystal's bands, which is crude at 10²¹ per cm³. Phonon drag and polarons are left out, and whether the crystal can be so doped or so heated isn't calculated.", "The remaining notes are on the crystal's structure and ground state.", "Without spin–orbit coupling, the gap in r²SCAN+rVV10 of a compound of Pb, Bi or Po can be far wider than the real one, as it is in PbTe and Bi₂Te₃.", "With spin–orbit coupling a gap in r²SCAN+rVV10 is usually too narrow, so it needn't be nearer the real one than the gap without."], "caution": "Some of these results are doubtful; see the notes after them.", "values": {"net_doping_per_cm3": [1e+18, 1e+19, 1e+20, 1e+21], "seebeck_coefficient_microvolt_per_K": {"300 K": [-429, -238, -94, -20], "600 K": [-538, -342, -166, -43], "900 K": [-539, -403, -216, -69]}, "seebeck_coefficient_with_scattering_by_density_of_states_microvolt_per_K": {"300 K": [-364, -174, -33, 0], "600 K": [-459, -263, -88, -9], "900 K": [-500, -323, -137, -20]}, "seebeck_coefficient_by_axis_microvolt_per_K": {"best conducting": {"300 K": [-432, -242, -99, -26], "600 K": [-545, -350, -174, -49], "900 K": [-577, -412, -224, -71]}, "second": {"300 K": [-424, -233, -83, 23], "600 K": [-519, -323, -142, 1], "900 K": [-509, -375, -186, -49]}, "third": {"300 K": [-409, -217, -64, -11], "600 K": [-508, -312, -139, -42], "900 K": [-138, -374, -199, -81]}}, "conductivity_over_relaxation_time_1e18_per_ohm_m_s": {"300 K": [0.064, 0.63, 5.1, 23], "600 K": [0.05, 0.49, 4.2, 21], "900 K": [0.043, 0.38, 3.4, 20]}, "conductivity_over_relaxation_time_by_axis_1e18_per_ohm_m_s": {"best conducting": {"300 K": [0.14, 1.3, 11, 58], "600 K": [0.11, 1.1, 9.6, 54], "900 K": [0.096, 0.87, 8.0, 50]}, "second": {"300 K": [0.047, 0.45, 3.5, 8.3], "600 K": [0.033, 0.32, 2.6, 7.4], "900 K": [0.026, 0.22, 1.9, 7.3]}, "third": {"300 K": [0.011, 0.1, 0.66, 2.3], "600 K": [0.0069, 0.067, 0.51, 2.1], "900 K": [0.0073, 0.046, 0.39, 2.0]}}, "undoped_seebeck_coefficient_microvolt_per_K": {"600 K": -363, "900 K": -212}, "undoped_seebeck_coefficient_with_scattering_by_density_of_states_microvolt_per_K": {"600 K": -758, "900 K": -473}, "undoped_seebeck_coefficient_by_axis_microvolt_per_K": {"best conducting": {"600 K": -641, "900 K": -442}, "second": {"600 K": 168, "900 K": 280}, "third": {"600 K": -65, "900 K": -47}}, "undoped_conductivity_over_relaxation_time_1e18_per_ohm_m_s": {"600 K": 0.0004, "900 K": 0.017}, "undoped_conductivity_over_relaxation_time_by_axis_1e18_per_ohm_m_s": {"best conducting": {"600 K": 0.00075, "900 K": 0.032}, "second": {"600 K": 0.0003, "900 K": 0.013}, "third": {"600 K": 0.00016, "900 K": 0.0066}}, "undoped_carriers_of_each_sign_per_cm3": {"600 K": 5700000000000000.0, "900 K": 3e+17}, "fermi_level_above_the_conduction_band_bottom_eV": {"300 K": [-0.06, 0.0, 0.11, 0.32], "600 K": [-0.19, -0.07, 0.07, 0.32], "900 K": [-0.35, -0.18, 0.02, 0.3]}, "conductivity_mass_in_electron_masses": {"300 K": [0.44, 0.45, 0.55, 1.2], "600 K": [0.57, 0.58, 0.66, 1.3], "900 K": [0.74, 0.75, 0.82, 1.4]}, "seebeck_mass_in_electron_masses": {"300 K": [0.6, 0.62, 0.72, 0.66], "600 K": [0.7, 0.71, 0.76, 0.72], "900 K": [0.77, 0.77, 0.79, 0.79]}, "highest_power_factor_over_relaxation_time_1e10_W_per_m_K2_s": {"300 K": 4.7, "600 K": 12, "900 K": 17}, "doping_at_that_power_factor_per_cm3": {"300 K": 5e+19, "600 K": 1e+20, "900 K": 2e+20}, "seebeck_coefficient_at_that_power_factor_microvolt_per_K": {"300 K": -126, "600 K": -151, "900 K": -166}, "gap_of_these_bands_eV": 1.02}, "structure": {"cell": {"a": 7.97, "b": 4.048, "c": 8.064, "beta": 93.27}, "sites": [["La", "2e", 0.1256, 0.25, 0.2798], ["Bi", "2e", 0.6529, 0.25, 0.1694], ["S", "2e", 0.1205, 0.25, 0.8942], ["S", "2e", 0.6108, 0.25, 0.8223], ["S", "2e", 0.8198, 0.25, 0.4729]], "relaxed_in": "r²SCAN+rVV10", "starting_structure": "a calculated one from the Alexandria database"}, "ground_state": {"method": "r²SCAN+rVV10", "program": "dft", "energy_above_hull_meV_per_atom": 45, "magnetic_order": "none"}, "notes_on_the_results": {"notes": ["The undoped crystal's own electrons and holes change the coefficient by 10 μV/K or more up to 10¹⁸ per cm³ at 900 K, and the second set's often at heavier doping and lower temperature too. Those values hang on the gap, and on giving electrons and holes the same relaxation time. r²SCAN usually makes a gap too narrow. HSE06 gives these bands a gap of 1.32 eV.", "The bands have a gap of 1.02 eV, against a gap of 1.62 eV without spin–orbit coupling. r²SCAN puts empty f bands too low and filled ones too high, so these results would be unreliable if the narrow f bands of La lay near a band edge, which this calculation doesn't tell.", "Within 0.3 eV of their bottom, the conduction bands have minima at the zone-boundary point k = (0.5, 0, 0) (one valley). Here k is in the reciprocal axes of the conventional cell. Valleys with a barrier of under 15 meV between them count as one. Where two bands cross, the interpolation can make the crossing look like a valley.", "The sums count the calculated bands' states within 1.2 eV of the band edges, with BoltzTraP2's limit on the Fermi function's argument (fd._FD_XMAX) set to 60. For the second set, our script finds the mean squared velocity at each energy in bins of 0.005 meV, on up to eight randomly shifted k-meshes.", "BoltzTraP2 interpolated the bands from 1,079 k-points that symmetry leaves distinct, and misses further points near the edges by about 1 meV. The crystal's lattice planes lie up to 8.1 Å apart, so each k-point near a band edge was put on a line of 16 across the zone, at right angles to those planes. As a check, the sums were repeated with lines of half as many, and with a Fourier series that is smoother from one line to the next, each time with other random shifts. That changes the given tables of Seebeck coefficients and conductivities by 1% or less, with a coefficient's size taken as at least 86 μV/K and at most 500.", "The undoped values hang on the gap, and the coefficient above all on the assumption that electrons and holes have the same relaxation time. At 600 K they hold only for a perfect crystal, since a real one's defects can outnumber so few carriers. At 300 K so few carriers cross the gap that they aren't given.", "The values without an axis are for grains of all orientations side by side. In so low a symmetry the axes are the conductivity's principal ones, which are found anew at each doping and temperature. It can conduct under 5% as well along the third as it does at best, so the coefficient there is of little use, and a few carriers of the other sign can set it.", "The remaining notes are on the crystal's structure and ground state.", "The crystal lies 45 meV per atom above another structure of this formula, one built by analogy with a form of LaTmS₃, in space group P2_1/m too but with its atoms arranged differently."]}, "run_times": {"this_property": ["r²SCAN single point, 2 runs (10 atoms): 7 s (36 k-points) and 22 s (168 k-points) on 4 vCPUs (AMD EPYC).", "r²SCAN single point with band energies, 3 runs (10 atoms, 36 k-points): from 8 s (bands at 20 k-points) to 14 s (bands at 17 k-points) on 4 vCPUs (AMD EPYC), summing to 36 s.", "r²SCAN+SOC single point with band energies, 3 runs (10 atoms, 36 k-points): from 17 s (bands at 52 k-points) to 36 s (bands at 145 k-points) on 16 vCPUs (AMD EPYC), summing to 88 s.", "r²SCAN+SOC single point with band energies, 3 runs (10 atoms, 36 k-points): from 69 s to 3.2 min (both of those: bands at 233 k-points) on 16 vCPUs (Intel Xeon), summing to 6.9 min.", "BoltzTraP2, band interpolation and Boltzmann transport, 3 runs (10 atoms, 8 bands): from 13 s (903 irreducible k-points) to 15 s (1,079 irreducible k-points) on 4 vCPUs (Intel Xeon), summing to 42 s.", "BoltzTraP2, band interpolation and search for valleys (10 atoms, 8 bands, 387 irreducible k-points): 3 s on 4 vCPUs (Intel Xeon).", "Together these used 2.4 vCPU-hours."]}}